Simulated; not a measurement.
{"formula": "Ca2Au2In3", "space_group": "C2/m", "property": "optical response and colour of a metal", "method": {"name": "r²SCAN", "program": "dft", "known_error": "In our tests on 21 metals, its reflectance near 633 nm missed the measured one by 4 percentage points in the median, but by 19 to 28 in copper, TiN and AuAl₂, and in an earlier test by 38 in VN."}, "notes": ["The spectrum is that of independent particles, without local fields or spin–orbit coupling. The free electrons' damping isn't calculated, but taken as 0.1 eV. The transitions between bands are smeared by 0.1 eV, and their lifetimes, which would smooth peaks and dips, are left out.", "A reflectance is a flat surface's at normal incidence, and the colour is that of its mirror reflection in daylight. They and ε are means over polarisations. The film is free-standing and has that mean ε, and the sunlight is AM1.5G. The sphere is far smaller than the wavelength, and a value for a range is a mean over photon energy.", "r²SCAN puts the filled d bands of Au too high, so any transitions from them begin too low, in a true metal by some tenths of an eV.", "The lowest plasmon is taken as the first energy at which ε₁ rises through zero with an ε₂ under 2, or under 5 if that zero is sharp. The strongest peak of energy loss can lie far higher. Over 8 eV ε₁ often grazes zero, so the plasmon can be many eV wide, and another zero could have counted. Its energy hasn't been tested against measurement."], "values": {"unscreened_plasma_energy_of_free_electrons_eV": 5.18, "least_unscreened_plasma_energy_over_polarisations_eV": 4.27, "polarisation_of_plasmon_and_onset": "in the direction in which the crystal conducts best", "lowest_plasmon_eV": 10.8, "interband_onset_eV": null, "reflectance_percent": {"450 nm": 60, "550 nm": 63, "633 nm": 67, "650 nm": 68}, "permittivity_at_633_nm": {"ε1": -12, "ε2": 15}, "interband_ε2": {"0.5 eV": 76, "0.75 eV": 54, "1 eV": 40, "1.25 eV": 30, "1.5 eV": 22, "2 eV": 14, "3 eV": 8.6, "5 eV": 4.8}, "plasmonic_quality_−ε1/ε2_at_633_nm": 0.78, "colour_CIELAB": {"L*": 84, "a*": 1, "b*": 2, "C*": 3}, "sunlight_absorbed_by_an_opaque_piece_percent": 31, "daylight_through_a_10_nm_film_percent": 29, "width_of_hyperbolic_range_eV": 0.0, "absorption_of_a_small_sphere_in_water_um2_per_um3": {"400 to 700 nm": 19, "700 to 1350 nm": 4.4}, "mean_interband_ε2_from_800_to_2500_nm": 41}, "structure": {"cell": {"a": 10.885, "b": 4.479, "c": 7.603, "beta": 113.94}, "sites": [["Ca", "4i", 0.3538, 0, 0.2093], ["Au", "4i", 0.349, 0, 0.7853], ["In", "2a", 0, 0, 0], ["In", "4i", 0.1194, 0, 0.4415]], "relaxed_in": "r²SCAN", "starting_structure": "a calculated one from the Alexandria database"}, "ground_state": {"method": "r²SCAN", "program": "dft", "energy_above_hull_meV_per_atom": 75, "magnetic_order": "none"}, "notes_on_the_results": {"notes": ["The free electrons' plasma energy is 5.18 eV (6.1 at 47° from c, 5.0 along b and 4.3 at 23° from a). The plasmon is given for light polarised in the direction in which the crystal conducts best. With the transitions between bands, the lowest plasmon lies at 10.80 eV, where that polarisation's ε₁ rises through zero and ε₂, with the free electrons' part, is 0.66.", "For light polarised in the direction in which the crystal conducts best, the ε₂ of the transitions between bands is already over 1 at 0.3 eV, the lowest energy that is looked at, so no onset is given. A clear window, in which it stays under 1 just above the plasmon, is looked for only where the plasmon lies under 5 eV.", "At 633 nm, by axis, ε is −20 + 15i at 44° from c, −10 + 15i along b and −4.9 + 15i at 20° from a. Depending on the polarisation, the reflectance runs from 57 to 79%, a contrast of 22 points.", "The absorption of a small sphere of it in water has no strong, clear peak between 0.5 and 5 eV, but rises to 97 μm² per μm³ by 5 eV. The sphere's plasmon needs ε₁ near −3.5 and a small ε₂."]}, "run_times": {"this_property": ["r²SCAN single point with independent-particle optics (7 atoms, 400 k-points, 200-point k-mesh for the optics, 108 bands, k·p interpolation between the k-points): 83 s on 4 vCPUs (AMD EPYC)."]}}